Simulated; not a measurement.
{"formula": "NH4B5O6(OH)4·2H2O", "space_group": "Aea2", "property": "Bader charges", "method": {"name": "r²SCAN+rVV10, with Bader's analysis of the density", "program": "our DFT code", "known_error": "In our tests on over 100 crystals, our DFT code's and VASP's mean charges of an element differed by 0.01 e in the median, and by about 0.3 e at most, in perchlorates, where our DFT code's match a calculation with all the electrons."}, "notes": ["Sites are numbered by element in the order of the structure's list, and are given only where an element's atoms differ by 0.05 e or more.", "A Bader charge is not an oxidation state: in a salt it's usually smaller, and in an alloy it also counts how the atoms share the space.", "Our own script averages the atoms' charges, and gives any maximum of the density on a bond between two like atoms of a non-metal or metalloid to those atoms.", "The remaining notes are on the crystal's structure and ground state.", "In a crystal of molecules, the gap in r²SCAN+rVV10 was typically 35 to 45% narrower than by G₀W₀ in our tests."], "values": {"mean_charges_e": {"N": -1.17, "H": 0.6, "B": 2.43, "O": -1.51}, "charges_of_unlike_sites_e": {"H1": 0.64, "H2": 0.64, "H3": 0.51, "H4": 0.51, "H5": 0.65, "H6": 0.65, "O1": -1.26, "O2": -1.62, "O3": -1.62, "O4": -1.47, "O5": -1.47, "O6": -1.64}, "mean_basin_volumes_Å3": {"N": 15.7, "H": 2.0, "B": 1.5, "O": 17.9}}, "structure": {"cell": {"a": 11.253, "b": 10.88, "c": 8.966}, "sites": [["N", "4a", 0, 0, -0.0058], ["H", "8b", -0.0004, 0.2378, 0.2716], ["H", "8b", 0.0134, 0.1457, 0.6676], ["H", "8b", 0.0273, 0.4298, 0.4252], ["H", "8b", 0.0694, 0.0301, 0.0585], ["H", "8b", 0.1755, 0.3223, 0.2345], ["H", "8b", 0.2463, 0.1741, 0.6601], ["B", "4a", 0, 0, 0.4158], ["B", "8b", 0.1825, 0.3992, 0.8188], ["B", "8b", 0.2025, 0.0472, 0.5117], ["O", "8b", 0.0296, 0.3211, 0.2539], ["O", "8b", 0.0623, 0.4105, 0.8204], ["O", "8b", 0.0834, 0.0674, 0.5128], ["O", "8b", 0.2204, 0.1034, 0.1067], ["O", "8b", 0.2364, 0.3181, 0.7245], ["O", "8b", 0.2461, 0.4662, 0.4131]], "relaxed_in": "r²SCAN+rVV10", "starting_structure": "a measured one from the Crystallography Open Database"}, "ground_state": {"method": "r²SCAN+rVV10", "program": "our DFT code", "energy_above_hull_meV_per_atom": 4, "magnetic_order": "none"}, "notes_on_the_results": {"notes": ["The basins leave out 5% of the cell, where the density is under 0.001 electrons per bohr³."]}, "run_times": {"this_property": ["Our DFT code, r²SCAN+rVV10 single point with Bader charges (60 atoms, 96 k-points): 37 s on 16 vCPUs (AMD EPYC)."]}}